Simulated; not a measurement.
{"formula": "Hf2Au2In", "space_group": "P4_2/mnm", "property": "plasma frequency and Fermi velocity", "method": {"name": "r²SCAN", "program": "The DFT code and BoltzTraP2 26.3.1", "known_error": "In our tests on 28 metals, its plasma frequencies missed the measured ones by 13% in the median and were mostly too high, most of all in the magnets Fe and FeSn, at 1.7 and 2.6 times the measured."}, "notes": ["BoltzTraP2 interpolated the bands from 900 irreducible k-points. The sums over the Fermi surface are at 300 K, without spin–orbit coupling. The plasma frequency is Drude's, unscreened. All electrons are taken to have one mean free path λ, which isn't calculated. Correlations that make electrons heavier are left out."], "values": {"plasma_frequency_eV": 2.44, "rms_fermi_velocity_1e5_m_per_s": 3.54, "resistivity_times_mean_free_path_1e-16_ohm_m2": 32.5, "lowest_plasma_frequency_eV": 1.72, "highest_plasma_frequency_eV": 2.73, "resistivity_times_mean_free_path_along_best_axis_1e-16_ohm_m2": 27.3, "resistivity_times_mean_free_path_along_worst_axis_1e-16_ohm_m2": 52.6}, "structure": {"cell": {"a": 7.548, "c": 6.978}, "sites": [["Hf", "4f", 0.1483, 0.1483, 0], ["Hf", "4g", 0.304, 0.696, 0], ["Au", "8j", 0.3708, 0.3708, 0.2067], ["In", "4d", 0, 0.5, 0.25]], "relaxed_in": "r²SCAN", "starting_structure": "a calculated one from the Open Quantum Materials Database"}, "ground_state": {"method": "r²SCAN", "program": "dft", "energy_above_hull_meV_per_atom": 23, "magnetic_order": "none"}, "notes_on_the_results": {"notes": ["The plasma frequency is 2.73 eV in the ab plane and 1.72 along c, with a root mean square of 2.44. On their own k-mesh, these sums have 0.36 states per eV and atom at the Fermi level.", "The resistivity times λ is 27.3 × 10⁻¹⁶ Ω m² in the ab plane and 52.6 along c, with a harmonic mean of 32.5."]}, "run_times": {"this_property": ["r²SCAN single point with band energies, 9 runs (20 atoms, 108 k-points): from 19 s (bands at 30 k-points) to 3.6 min (bands at 900 k-points) on 16 vCPUs (AMD EPYC), summing to 12 min.", "BoltzTraP2, band interpolation and Boltzmann transport, 5 runs (20 atoms, 8 bands): from 3 s (30 irreducible k-points) to 10 s (900 irreducible k-points) on 4 vCPUs (AMD EPYC), summing to 23 s.", "Together these used 3.3 vCPU-hours."]}}